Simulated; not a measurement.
{"formula": "FePd3Au", "space_group": "C2/c", "property": "magnetocrystalline anisotropy and orbital moments", "method": {"name": "r²SCAN with spin–orbit coupling, in the projected form, by second variation, summed by tetrahedra", "program": "dft", "known_error": "On 20 ferromagnetic metals in our tests, given their measured structures and orders, it had the measured easy direction for 16 and the anisotropy constant within a factor of two for 10, but another order can reverse its sign. r²SCAN has no unique form for spins that can tilt. On 60 random magnets with small cells, in the DFT code but with smearing, older PAW data and coarser k-meshes, the spin–orbit part in its multicollinear form, which we trust less, differed from the projected form's by a median of 21%, and had the other sign for 6. In the projected form, second variation came within 10% of self-consistent runs for 56 of the 58 of those that had both."}, "notes": ["The anisotropy field is 2K/M, the magnetic hardness is √(K/μ₀M²), and the bound on the energy product is for a coercivity as large as that field.", "With so heavy an element, second variation can be a third off a self-consistent result.", "The anisotropy is for 0 K, and includes the dipolar energy. We haven't tested the orbital moments against measurements.", "An element's sites are numbered as they come in the structure.", "The remaining notes are on the crystal's structure and ground state.", "r²SCAN puts the magnetic metals Cr, Fe and Co too low in energy beside many of their compounds, so one that has been made can seem unstable, most of all where that element is among its competing phases.", "r²SCAN can give a metal moments that are too large, or that the real one lacks, and can choose the wrong order."], "values": {"anisotropy_constant_MJ_per_m3": 0.42, "anisotropy_energy_meV_per_magnetic_atom": 0.2, "easy_axis": "[1 0 0.86]", "hard_axis": "[3 0 −4]", "direction_is_clear_of_the_k_point_error": true, "anisotropy_field_T": 1.7, "magnetic_hardness_parameter": 1.16, "bound_on_the_energy_product_kJ_per_m3": 79, "spin_magnetisation_T": 0.63, "orbital_moments_μB": {"spins along [1 0 0.86]": {"Fe": 0.063, "Pd1": 0.019, "Pd2": 0.017, "Pd3": 0.02, "Au": 0.024}, "spins along b": {"Fe": 0.055, "Pd1": 0.029, "Pd2": 0.025, "Pd3": 0.022, "Au": 0.023}}}, "structure": {"cell": {"a": 4.776, "b": 13.852, "c": 4.777, "beta": 108.14}, "sites": [["Fe", "4e", 0, 0.1466, 0.25], ["Pd", "4e", 0, 0.5525, 0.25], ["Pd", "4e", 0, 0.7504, 0.25], ["Pd", "4e", 0, 0.9503, 0.25], ["Au", "4e", 0, 0.3485, 0.25]], "relaxed_in": "r²SCAN", "starting_structure": "a calculated one from the Alexandria database"}, "ground_state": {"method": "r²SCAN", "program": "dft", "energy_above_hull_meV_per_atom": 31, "magnetic_order": "ferromagnetic"}, "notes_on_the_results": {"notes": ["Spin–orbit coupling is added to the collinear state by second variation. In r²SCAN the spin moments within atomic spheres are Fe 3.53, Pd1 0.20, Pd2 0.21, Pd3 0.21, Au 0.05 μB.", "The easiest direction is [1 0 0.86]. Spins along b cost 0.198 meV per magnetic atom more, and along [3 0 −4], the hardest, 0.410. The barrier between the first two is K = 0.42 MJ/m³, to within about 0.03 from the k-points and how they are summed.", "In meV per magnetic atom, the energy along b less that along [1 0 0.86] is made of +0.193 from spin–orbit coupling in second variation with smearing, +0.007 from removing the smearing and −0.002 from the dipolar fields between the atoms (without a sample's shape). Half the change in each element's spin–orbit energy is Fe +0.124, Pd −0.242, Au +0.293. That splits what two elements cause together equally between them, and would add up to the first part if second order were exact.", "Orbital moments are means over a site's atoms, projected on orthogonalised (Löwdin) atomic orbitals, in second variation, and positive where parallel to the atom's spin.", "The dipolar part is summed over the spin density of the run without spin–orbit coupling. It leaves out each atom's field on itself, taking an atom to be all the points that lie nearest to it. With touching spheres as the atoms, it would be −0.001 meV per magnetic atom, in place of −0.002.", "In its projected form, r²SCAN sees the spin density only along the direction that is being tested, so a tilt of the spins away from that direction has no exchange field.", "The finest k-mesh has 8,640 points. The directions' energies are summed on it by tetrahedra, which have no smearing but converge more slowly with the k-mesh. The density, the spin and orbital moments and the elements' shares have a Gaussian smearing of 0.1 eV. The PAW data and the cutoff, of 561 eV, are the defaults of the DFT code."]}, "run_times": {"this_property": ["r²SCAN single point (10 atoms, 320 k-points, spin-polarised): 77 s on 8 vCPUs (Intel Xeon).", "NumPy and SciPy, dipolar sum over the spin density: 8 s on 8 vCPUs (Intel Xeon).", "r²SCAN single point with force-theorem magnetic anisotropy, continued from the converged state, 2 runs (10 atoms, 320 k-points, spin-polarised): 13 min (2,560-point k-mesh for the non-self-consistent bands) and 31 min (8,640-point k-mesh for the non-self-consistent bands) on 8 vCPUs (Intel Xeon).", "Together these used 6.0 vCPU-hours."]}}